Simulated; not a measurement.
{"formula": "C12H19Ga", "space_group": "P-1", "property": "electric field gradients and quadrupole couplings", "method": {"name": "r²SCAN+rVV10", "program": "dft", "known_error": "In our tests on 74 crystals, 83 quadrupole couplings of various elements lay typically 10% from the measured ones, and within 25% four times in five, though small ones can be far off."}, "notes": ["The gradients are for atoms at rest. Vzz is the tensor's principal value of largest size. A coupling is the size of eQVzz/h, for the isotope's tabulated quadrupole moment Q (Stone, IAEA, INDC(NDS)-0833, 2021). A site's number counts its element's sites in the structure's order.", "Our tests had no ²H. Where water or a CH₃, NH₃ or NH₄ group turns, a measured coupling is an average, and can be far smaller.", "The remaining notes are on the crystal's structure and ground state.", "In a crystal of molecules, the gap in r²SCAN+rVV10 was typically 35 to 45% narrower than by G₀W₀ in our tests."], "caution": "Some of these results are doubtful; see the notes after them.", "values": {"sites": {"Ga": {"Vzz_1e21_V_per_m2": 36.3, "asymmetry": 0.14, "Vzz_axis": "at 89° to its shortest bond (to C)", "isotope": "69Ga", "quadrupole_coupling_size_MHz": 150, "highest_NQR_line_MHz": 75.3}, "C1": {"Vzz_1e21_V_per_m2": 2.9, "asymmetry": 0.22}, "C2": {"Vzz_1e21_V_per_m2": 3.97, "asymmetry": 0.37}, "C3": {"Vzz_1e21_V_per_m2": 3.24, "asymmetry": 0.14}, "C4": {"Vzz_1e21_V_per_m2": -0.8, "asymmetry": 0.11}, "C5": {"Vzz_1e21_V_per_m2": 0.61, "asymmetry": 0.05}, "C6": {"Vzz_1e21_V_per_m2": 3.03, "asymmetry": 0.23}, "C7": {"Vzz_1e21_V_per_m2": 3.05, "asymmetry": 0.25}, "C8": {"Vzz_1e21_V_per_m2": 0.53, "asymmetry": 0.3}, "C9": {"Vzz_1e21_V_per_m2": 0.31, "asymmetry": 0.83}, "C10": {"Vzz_1e21_V_per_m2": 2.96, "asymmetry": 0.1}, "C11": {"Vzz_1e21_V_per_m2": -0.82, "asymmetry": 0.26}, "C12": {"Vzz_1e21_V_per_m2": 0.44, "asymmetry": 0.36}, "H1": {"Vzz_1e21_V_per_m2": 2.8, "asymmetry": 0.03, "isotope": "2H", "quadrupole_coupling_size_MHz": 0.193, "highest_NQR_line_MHz": 0.147}, "H2": {"Vzz_1e21_V_per_m2": 2.94, "asymmetry": 0.04, "isotope": "2H", "quadrupole_coupling_size_MHz": 0.204, "highest_NQR_line_MHz": 0.155}, "H3": {"Vzz_1e21_V_per_m2": 2.88, "asymmetry": 0.06, "isotope": "2H", "quadrupole_coupling_size_MHz": 0.199, "highest_NQR_line_MHz": 0.153}, "H4": {"Vzz_1e21_V_per_m2": 2.84, "asymmetry": 0.03, "isotope": "2H", "quadrupole_coupling_size_MHz": 0.196, "highest_NQR_line_MHz": 0.148}, "H5": {"Vzz_1e21_V_per_m2": 2.87, "asymmetry": 0.04, "isotope": "2H", "quadrupole_coupling_size_MHz": 0.198, "highest_NQR_line_MHz": 0.151}, "H6": {"Vzz_1e21_V_per_m2": 2.8, "asymmetry": 0.03, "isotope": "2H", "quadrupole_coupling_size_MHz": 0.194, "highest_NQR_line_MHz": 0.147}, "H7": {"Vzz_1e21_V_per_m2": 2.77, "asymmetry": 0.03, "isotope": "2H", "quadrupole_coupling_size_MHz": 0.192, "highest_NQR_line_MHz": 0.145}, "H8": {"Vzz_1e21_V_per_m2": 2.79, "asymmetry": 0.06, "isotope": "2H", "quadrupole_coupling_size_MHz": 0.193, "highest_NQR_line_MHz": 0.147}, "H9": {"Vzz_1e21_V_per_m2": 2.89, "asymmetry": 0.04, "isotope": "2H", "quadrupole_coupling_size_MHz": 0.2, "highest_NQR_line_MHz": 0.152}, "H10": {"Vzz_1e21_V_per_m2": 2.83, "asymmetry": 0.06, "isotope": "2H", "quadrupole_coupling_size_MHz": 0.196, "highest_NQR_line_MHz": 0.15}, "H11": {"Vzz_1e21_V_per_m2": 2.79, "asymmetry": 0.03, "isotope": "2H", "quadrupole_coupling_size_MHz": 0.193, "highest_NQR_line_MHz": 0.146}, "H12": {"Vzz_1e21_V_per_m2": 2.8, "asymmetry": 0.03, "isotope": "2H", "quadrupole_coupling_size_MHz": 0.194, "highest_NQR_line_MHz": 0.147}, "H13": {"Vzz_1e21_V_per_m2": 2.87, "asymmetry": 0.04, "isotope": "2H", "quadrupole_coupling_size_MHz": 0.198, "highest_NQR_line_MHz": 0.15}, "H14": {"Vzz_1e21_V_per_m2": 2.94, "asymmetry": 0.04, "isotope": "2H", "quadrupole_coupling_size_MHz": 0.203, "highest_NQR_line_MHz": 0.154}, "H15": {"Vzz_1e21_V_per_m2": 2.78, "asymmetry": 0.02, "isotope": "2H", "quadrupole_coupling_size_MHz": 0.192, "highest_NQR_line_MHz": 0.145}, "H16": {"Vzz_1e21_V_per_m2": 2.86, "asymmetry": 0.07, "isotope": "2H", "quadrupole_coupling_size_MHz": 0.198, "highest_NQR_line_MHz": 0.152}, "H17": {"Vzz_1e21_V_per_m2": 2.89, "asymmetry": 0.04, "isotope": "2H", "quadrupole_coupling_size_MHz": 0.2, "highest_NQR_line_MHz": 0.152}, "H18": {"Vzz_1e21_V_per_m2": 2.8, "asymmetry": 0.03, "isotope": "2H", "quadrupole_coupling_size_MHz": 0.194, "highest_NQR_line_MHz": 0.147}, "H19": {"Vzz_1e21_V_per_m2": 2.8, "asymmetry": 0.02, "isotope": "2H", "quadrupole_coupling_size_MHz": 0.193, "highest_NQR_line_MHz": 0.146}}}, "structure": {"cell": {"a": 6.508, "b": 6.883, "c": 12.491, "alpha": 87.48, "beta": 89.37, "gamma": 82.44}, "sites": [["Ga", "2i", 0.0819, 0.2541, 0.3933], ["C", "2i", 0.0015, 0.8619, 0.2719], ["C", "2i", 0.0299, 0.747, 0.4593], ["C", "2i", 0.0781, 0.143, 0.6243], ["C", "2i", 0.1125, 0.6465, 0.7209], ["C", "2i", 0.1423, 0.6441, 0.0637], ["C", "2i", 0.1936, 0.7577, 0.246], ["C", "2i", 0.2206, 0.6413, 0.4325], ["C", "2i", 0.252, 0.9754, 0.0844], ["C", "2i", 0.2732, 0.7633, 0.1307], ["C", "2i", 0.3015, 0.6461, 0.3285], ["C", "2i", 0.3742, 0.1471, 0.377], ["C", "2i", 0.5005, 0.6751, 0.1218], ["H", "2i", 0.0226, 0.3008, 0.9312], ["H", "2i", 0.0495, 0.6808, 0.8001], ["H", "2i", 0.0892, 0.0516, 0.79], ["H", "2i", 0.092, 0.046, 0.0849], ["H", "2i", 0.149, 0.4873, 0.7183], ["H", "2i", 0.1623, 0.4903, 0.092], ["H", "2i", 0.1898, 0.6505, 0.9795], ["H", "2i", 0.2289, 0.0602, 0.6087], ["H", "2i", 0.2566, 0.7105, 0.7099], ["H", "2i", 0.3114, 0.5542, 0.4946], ["H", "2i", 0.3062, 0.9766, 0.0012], ["H", "2i", 0.3451, 0.0642, 0.1296], ["H", "2i", 0.3929, -0.011, 0.395], ["H", "2i", 0.4303, 0.1721, 0.2955], ["H", "2i", 0.3998, 0.2489, 0.8291], ["H", "2i", 0.4513, 0.5629, 0.3128], ["H", "2i", 0.4714, 0.212, 0.4326], ["H", "2i", 0.4481, 0.3125, 0.9614], ["H", "2i", 0.4753, 0.4803, 0.8533]], "relaxed_in": "r²SCAN+rVV10", "starting_structure": "a measured one from the Crystallography Open Database"}, "ground_state": {"method": "r²SCAN+rVV10", "program": "dft", "energy_above_hull_meV_per_atom": 102, "magnetic_order": "none"}, "notes_on_the_results": {"notes": ["By Löwdin's projections, Ga's p orbital along the axis of Vzz holds 0.20 electrons, and the two across it 0.56 each on average. These counts move charge from anions to cations, so they compare only between sites with like neighbours, and to about 0.03 electron. In our tests such counts followed large changes of a gradient, but not always those of about 10%.", "Where the asymmetry is near 1, Vzz's sign and axis say little.", "The remaining notes are on the crystal's structure and ground state.", "Its volume ends 6% smaller than in the measured structure from which it began. The calculation leaves out thermal and zero-point expansion."]}, "run_times": {"this_property": ["r²SCAN+rVV10 single point with electric field gradients (64 atoms, 80 k-points): 20 s on 16 vCPUs (AMD EPYC).", "r²SCAN+rVV10 single point (64 atoms, 80 k-points): 36 s on 16 vCPUs (AMD EPYC).", "Together these used 15 vCPU-minutes."]}}